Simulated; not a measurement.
{"title": "The residual resistivity of RhAl (CsCl type) with N between the sites, 11.8 for each 100 of all its sites", "composition, at.%": {"Rh": 44.7, "Al": 44.7, "N": 10.5}, "the perfect crystal": "RhAl (CsCl type), Pm-3m (221)", "series": ["The residual resistivity of RhAl (CsCl type) with N between the sites", "The residual resistivity of RhAl (CsCl type) with defects, about 12 for each 100 of all the crystal's sites", "The residual resistivity of conductors with N between the sites, about 12 for each 100 of all the crystal's sites"], "method": "The Kubo–Greenwood formula, summed by our own script on the levels and velocities of plane-wave PAW DFT in VASP 6.6.1, in r²SCAN, PBEsol and LDA, all on structures that PBEsol relaxed at 520 eV on 2×2×2 k-points. Each method has one self-consistent run on each cell, on 8 other inequivalent k-points, at 400 eV, with a Gaussian smearing of 0.1 eV and the PBE PAW datasets N, Al and Rh. The runs have no spin, and no moments were tried. A periodic cell conducts perfectly by itself, so each one's conductivity, as a mean over directions, was summed with an added scattering rate η of 0.1 to 0.5 eV (a Lorentzian's half width), and fitted to 1/(ρ + aη) + cη. The result is the cells' mean ρ, and the extrapolation is our own. The atoms are at rest, so it leaves out phonons, as well as grain boundaries, surfaces, spin–orbit coupling and localisation beyond the cell.", "structures found by": "Three supercells of different shapes each had 106 Rh and 106 Al sites. In each, 25 N atoms were put at random, but at least 2.45 Å apart, on images of one place. That place is the lowest that the learned potential PET-MAD found for a lone one, by relaxing it from 4 holes and points between neighbours. Each cell was shaken and relaxed on PET-MAD, and PBEsol then relaxed its atoms and its cell. The disorder is frozen in, and wasn't annealed. We didn't calculate whether the crystal would hold so much, or would hold it in this form, so a real film may instead have other defects, clusters or a second phase.", "our tests": "We compared about 680 of our results with about 3 defects for each 100 sites, in PBEsol, with the dilute limit by another method and program, which they needn't match exactly. In hosts with ample carriers, about 530 defects with no spin gave a median of 0.99 times that limit, with four fifths between 0.78 and 1.22 times, and all between 0.3 and 2.5. Another 70 weak scatterers, whose limit is under 5 µΩ·cm, gave 0.8 to 2.3 times, and 34 that were run with spin 0.2 to 1.9. In semimetals and other hosts with few carriers, 46 gave 0.1 to 3.3 times. That leaves out the cases that we call unresolved and ten whose guests lay in another place, and no larger amount was compared. The functionals share these errors, so their spread is no bound on them.", "lab check": "This method narrowly passed its lab check on crystals. r²SCAN (or PBEsol, for three with moments) was off by a factor of 1.32 on average, where our limit for passing is 1.35, against the measured residual resistivities of 21 crystals with 2 to 26% of vacancies or solutes. It gave 0.6 to 1.3 times the measured value, but 3.5 times for one nitride whose perfect crystal is unstable. It put in the right order all ten pairs that differ only in amount, and whose measured values differ by over 20%. None had interstitials or exchanged atoms, and none was of NiAl, TiN, Ru, Mo, Rh or Ir.", "doubts": ["Some of these results are doubtful; see the notes after them."], "results": {"r²SCAN": {"the residual resistivity, in µΩ·cm": 203, "the same from each cell alone, µΩ·cm": [219, 203, 187], "the same from η of 0.2 to 0.6 eV, µΩ·cm": 202, "the same for the perfect crystal, which should give zero, µΩ·cm": 0.7, "states at the Fermi level, per eV and atom": 0.31, "the perfect crystal's states there": 0.23}, "PBEsol": {"the residual resistivity, in µΩ·cm": 196, "the same from each cell alone, µΩ·cm": [211, 197, 181], "the same from η of 0.2 to 0.6 eV, µΩ·cm": 196, "the same for the perfect crystal, which should give zero, µΩ·cm": 0.7, "states at the Fermi level, per eV and atom": 0.33, "the perfect crystal's states there": 0.25}, "LDA": {"the residual resistivity, in µΩ·cm": 195, "the same from each cell alone, µΩ·cm": [210, 196, 180], "the same from η of 0.2 to 0.6 eV, µΩ·cm": 195, "the same for the perfect crystal, which should give zero, µΩ·cm": 0.7, "states at the Fermi level, per eV and atom": 0.33, "the perfect crystal's states there": 0.25}}, "the methods' range, as % of their mean": 4, "the resistivity over the number of defects for each 100 of all the sites, µΩ·cm": {"r²SCAN": 17, "PBEsol": 17, "LDA": 17}, "the relaxed cells, in PBEsol": {"density, g/cm³": 7.79, "the perfect crystal's density, g/cm³": 8.22, "swelling over the perfect crystal with as many sites, % by volume (unsure by 0.5 points or more)": 8.3, "a guest's mean number of host atoms within 1.25 times its distance from the second nearest": {"Al": 2.8, "Rh": 2.5}, "the largest principal strain of any cell against the perfect crystal, at equal volumes, % (unsure by up to 2 points)": 5.8, "rms move of the atoms from their sites, Å": 0.26, "shortest and typical distance from an atom of the first element to the nearest of the second, Å": {"N–N": [2.56, 2.77], "N–Al": [1.79, 1.86], "N–Rh": [1.98, 2.06], "Al–Al": [2.64, 2.86], "Al–Rh": [2.36, 2.48], "Rh–Rh": [2.63, 2.86]}}, "the first cell": {"vectors, Å": [[-0.014, -12.068, 6.198], [3.122, -6.023, -12.381], [15.2, 2.987, 3.004]], "atoms, Å": [["N", 10.75, -4.63, -6.08], ["N", 1.79, -10.86, 3.08], ["N", 9.44, -9.18, -1.47], ["N", 10.86, -9.18, 1.3], ["N", 13.7, -4.55, 3.0], ["N", 6.45, -1.52, 0.24], ["N", 6.04, -7.03, 4.7], ["N", 4.63, -13.4, -3.11], ["N", 12.21, -13.64, -1.41], ["N", 12.43, -2.79, -4.74], ["N", 13.62, -5.67, -3.74], ["N", 9.35, -7.52, -9.37], ["N", 15.23, -3.16, 1.24], ["N", 9.01, -14.95, -1.5], ["N", 10.57, -0.07, 2.93], ["N", 15.34, -5.96, 1.34], ["N", 13.92, -3.05, -2.33], ["N", 6.1, -9.14, -4.71], ["N", 9.31, -1.48, 0.47], ["N", 13.77, -15.35, -3.22], ["N", 8.69, -5.62, -7.77], ["N", 4.35, -10.74, 3.04], ["N", 4.77, -6.02, -10.95], ["N", 13.63, -12.4, 2.72], ["N", 7.66, -7.75, -3.06], ["Al", 4.68, -10.52, -7.94], ["Al", 4.61, -16.25, -4.7], ["Al", 4.58, -13.36, -4.95], ["Al", 4.68, -13.59, -1.28], ["Al", 4.67, -10.45, -4.75], ["Al", 4.49, -10.58, -1.49], ["Al", 4.47, -10.6, 1.25], ["Al", 4.39, -10.37, 4.79], ["Al", 4.76, -7.49, -7.94], ["Al", 4.72, -7.63, -4.78], ["Al", 4.45, -7.63, -1.52], ["Al", 4.45, -7.64, 1.41], ["Al", 4.26, -7.46, 4.51], ["Al", 4.73, -4.48, -7.76], ["Al", 4.68, -4.62, -4.67], ["Al", 4.54, -4.75, -1.65], ["Al", 4.52, -4.72, 1.4], ["Al", 7.74, -10.64, -7.86], ["Al", 4.61, -13.69, 1.56], ["Al", 4.62, -1.66, -1.48], ["Al", 4.81, -1.62, 1.43], ["Al", 7.48, -16.3, -4.86], ["Al", 7.48, -13.31, -4.74], ["Al", 7.65, -13.51, -1.49], ["Al", 7.56, -10.47, -4.69], ["Al", 7.78, -10.58, -1.38], ["Al", 7.47, -10.71, 1.73], ["Al", 7.52, -10.4, 4.57], ["Al", 7.89, -7.38, -7.99], ["Al", 7.54, -7.73, -4.92], ["Al", 7.77, -7.8, -1.2], ["Al", 7.57, -7.64, 1.64], ["Al", 7.83, -7.52, 4.58], ["Al", 10.69, -13.35, -4.75], ["Al", 7.5, -4.21, -7.8], ["Al", 7.54, -4.61, -4.46], ["Al", 7.57, -4.75, -1.52], ["Al", 7.57, -4.82, 1.53], ["Al", 7.66, -4.6, 4.64], ["Al", 7.54, -13.58, 1.77], ["Al", 7.48, -1.51, -1.41], ["Al", 7.73, -1.54, 1.64], ["Al", 10.75, -7.63, -7.97], ["Al", 10.52, -16.22, -4.9], ["Al", 10.34, -13.5, -1.57], ["Al", 10.82, -10.52, -4.78], ["Al", 10.75, -10.54, -1.64], ["Al", 10.75, -10.98, 1.54], ["Al", 10.6, -10.48, 4.78], ["Al", 10.8, -7.61, -4.84], ["Al", 10.69, -7.72, -1.38], ["Al", 10.78, -7.38, 1.58], ["Al", 10.72, -7.57, 4.64], ["Al", 13.79, -13.68, -4.62], ["Al", 10.21, -4.42, -7.89], ["Al", 10.5, -4.51, -4.23], ["Al", 10.51, -4.7, -1.38], ["Al", 10.71, -4.59, 1.53], ["Al", 10.67, -4.56, 4.62], ["Al", 10.77, -1.65, -4.55], ["Al", 10.38, -1.5, -1.2], ["Al", 10.77, -1.52, 1.64], ["Al", 13.73, -7.49, -7.98], ["Al", 10.69, 1.45, 1.53], ["Al", 14.04, -13.74, -1.79], ["Al", 13.77, -10.53, -4.71], ["Al", 13.82, -10.53, -1.7], ["Al", 13.73, -10.81, 1.56], ["Al", 13.71, -10.58, 4.57], ["Al", 13.71, -7.36, -4.74], ["Al", 13.67, -7.67, -1.69], ["Al", 13.88, -7.47, 1.43], ["Al", 13.65, -7.67, 4.63], ["Al", 13.76, -7.53, 7.61], ["Al", 13.94, -4.68, -8.04], ["Al", 13.8, -4.27, -4.96], ["Al", 13.6, -4.83, -1.93], ["Al", 13.88, -4.57, 1.12], ["Al", 13.62, -4.54, 4.87], ["Al", 16.76, -10.52, -4.73], ["Al", 13.87, -1.54, -4.92], ["Al", 13.69, -1.29, -1.75], ["Al", 13.85, -1.69, 1.27], ["Al", 13.71, -1.54, 4.61], ["Al", 13.93, 1.4, 1.36], ["Al", 17.01, -4.59, -7.89], ["Al", 16.9, -13.5, -1.67], ["Al", 16.76, -10.51, -1.74], ["Al", 16.75, -10.53, 1.36], ["Al", 1.62, -13.63, 1.5], ["Al", 16.85, -7.55, -4.86], ["Al", 16.89, -7.56, -1.83], ["Al", 1.47, -10.47, -1.67], ["Al", 1.54, -10.67, 1.3], ["Al", 1.5, -10.46, 4.82], ["Al", 16.98, -4.53, -4.95], ["Al", 1.83, -7.62, -4.91], ["Al", 1.47, -7.54, -1.77], ["Al", 1.49, -7.53, 1.56], ["Al", 4.55, -13.48, -7.85], ["Al", 16.96, -1.51, -4.91], ["Al", 1.82, -4.53, -4.82], ["Al", 1.49, -4.71, -1.75], ["Al", 1.6, -4.55, 1.49], ["Al", 1.6, -1.68, -1.62], ["Al", 1.68, -1.83, 1.4], ["Rh", 18.31, -9.02, -6.26], ["Rh", 0.18, -12.1, 6.07], ["Rh", 3.08, -14.98, -6.22], ["Rh", 3.1, -14.98, -3.16], ["Rh", 3.11, -11.97, -6.31], ["Rh", 3.06, -11.97, -3.17], ["Rh", 3.03, -12.12, -0.1], ["Rh", 3.15, -12.47, 3.1], ["Rh", 3.22, -9.04, -9.41], ["Rh", 3.3, -9.03, -6.42], ["Rh", 3.08, -9.09, -3.2], ["Rh", 2.92, -9.08, -0.04], ["Rh", 2.92, -8.84, 3.03], ["Rh", 3.26, -5.99, -9.37], ["Rh", 3.28, -6.05, -6.36], ["Rh", 3.13, -6.16, -3.23], ["Rh", 2.94, -6.13, -0.11], ["Rh", 3.0, -5.99, 2.97], ["Rh", 3.23, -3.04, -6.27], ["Rh", 3.12, -3.2, -3.14], ["Rh", 3.13, -3.17, -0.13], ["Rh", 3.12, -0.06, -0.11], ["Rh", 6.02, -14.89, -6.28], ["Rh", 6.09, -14.96, -3.19], ["Rh", 6.09, -11.92, -6.36], ["Rh", 6.19, -11.95, -2.99], ["Rh", 6.11, -12.11, 0.06], ["Rh", 6.0, -12.16, 3.17], ["Rh", 6.32, -9.08, -9.52], ["Rh", 6.27, -8.99, -6.78], ["Rh", 6.03, -9.09, -2.66], ["Rh", 6.05, -9.16, 0.1], ["Rh", 6.01, -9.08, 3.02], ["Rh", 5.94, -8.75, 6.0], ["Rh", 6.17, -5.94, -9.37], ["Rh", 6.18, -6.03, -6.2], ["Rh", 6.09, -6.18, -3.09], ["Rh", 6.04, -6.27, -0.09], ["Rh", 5.98, -6.27, 2.8], ["Rh", 6.16, -3.01, -6.08], ["Rh", 6.05, -3.11, -3.02], ["Rh", 6.01, -3.49, -0.1], ["Rh", 6.12, -3.52, 2.98], ["Rh", 5.98, 0.43, -0.15], ["Rh", 8.98, -14.8, -3.57], ["Rh", 9.13, -11.92, -6.0], ["Rh", 9.15, -11.91, -3.13], ["Rh", 9.1, -12.17, 0.17], ["Rh", 8.95, -12.09, 3.29], ["Rh", 9.23, -9.05, -6.4], ["Rh", 9.34, -9.03, -3.52], ["Rh", 8.92, -9.22, 0.54], ["Rh", 9.13, -9.09, 3.23], ["Rh", 9.12, -8.86, 6.18], ["Rh", 8.99, -5.56, -9.81], ["Rh", 9.11, -6.11, -5.84], ["Rh", 9.04, -6.16, -2.96], ["Rh", 9.12, -6.25, 0.12], ["Rh", 9.2, -6.13, 3.1], ["Rh", 9.01, -3.02, -5.64], ["Rh", 8.97, -3.06, -2.81], ["Rh", 8.97, -3.46, 0.09], ["Rh", 9.09, -3.26, 3.05], ["Rh", 8.94, 0.46, -0.01], ["Rh", 11.78, -14.89, -3.26], ["Rh", 12.29, -12.0, -6.25], ["Rh", 12.27, -12.0, -3.23], ["Rh", 12.27, -11.9, -0.27], ["Rh", 11.7, -12.14, 3.42], ["Rh", 12.31, -9.03, -6.34], ["Rh", 12.28, -9.06, -3.26], ["Rh", 12.53, -9.09, 0.03], ["Rh", 12.2, -9.16, 3.11], ["Rh", 12.22, -9.09, 6.2], ["Rh", 11.67, -5.62, -9.42], ["Rh", 12.16, -6.16, -6.45], ["Rh", 11.77, -6.19, -2.96], ["Rh", 12.26, -6.1, -0.04], ["Rh", 12.21, -6.08, 3.1], ["Rh", 12.13, -6.07, 6.18], ["Rh", 12.24, -3.45, -6.76], ["Rh", 11.8, -3.02, -2.68], ["Rh", 12.04, -3.09, 0.07], ["Rh", 12.12, -3.08, 3.08], ["Rh", 12.34, -0.02, 0.04], ["Rh", 12.66, -0.07, 2.94], ["Rh", 15.79, -15.08, -3.25], ["Rh", 15.3, -12.08, -3.23], ["Rh", 15.32, -12.09, -0.19], ["Rh", 15.64, -12.11, 2.92], ["Rh", 15.24, -9.01, -6.25], ["Rh", 15.29, -9.0, -3.26], ["Rh", 15.35, -9.04, -0.21], ["Rh", 15.23, -9.13, 2.93], ["Rh", 15.18, -9.1, 6.07], ["Rh", 15.38, -6.04, -6.42], ["Rh", 15.63, -6.01, -3.46], ["Rh", 15.28, -6.1, -0.72], ["Rh", 15.12, -6.14, 3.39], ["Rh", 15.11, -6.02, 6.19], ["Rh", 15.48, -3.05, -6.46], ["Rh", 15.62, -3.03, -3.51], ["Rh", 15.45, -3.08, -0.86], ["Rh", 15.19, -3.0, 3.31], ["Rh", 15.34, -0.1, -0.27], ["Rh", 15.4, -0.15, 2.9]]}, "notes_on_the_results": {"doubts": ["A cell changed its shape by 6%, which a film's surroundings might not allow.", "A relaxation stopped early, with forces of up to 0.15 eV/Å and pressures of up to 0.1 GPa."]}, "run_times": ["relaxations with the learned potential PET-MAD, and not DFT, 5 runs (55 to 237 atoms): 32 to 187 s each on 4 vCPUs (AMD EPYC).", "PBEsol relaxation, in VASP, 9 runs (212 to 237 atoms): 560 to 11,487 s each on 32 vCPUs (AMD EPYC, Intel Xeon).", "r²SCAN single point with optical matrix elements, in VASP, 6 runs (212 to 237 atoms): 1,160 to 8,325 s each on 32 vCPUs (AMD EPYC, Intel Xeon).", "PBEsol single point with optical matrix elements, in VASP, 6 runs (212 to 237 atoms): 842 to 2,694 s each on 32 vCPUs (AMD EPYC, Intel Xeon).", "LDA single point with optical matrix elements, in VASP, 6 runs (212 to 237 atoms): 1,152 to 2,664 s each on 32 vCPUs (AMD EPYC)."]}